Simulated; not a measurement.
{"formula": "K3Nb2AsSe11", "space_group": "Cc", "property": "spin–orbit splittings at the band edges", "method": {"name": "r²SCAN with spin–orbit coupling", "program": "dft", "known_error": "In our tests on 11 semiconductors with no atom heavier than tellurium, r²SCAN's split-off energies were typically 5% under the measured ones (in Carrier and Wei, arXiv:cond-mat/0403409), while its gaps are usually too narrow, and its spin splittings have had only one test against measurement (Sakano et al., arXiv:1205.3005)."}, "notes": ["The bands, and so the gap, were made self-consistent with spin–orbit coupling, with no atom moved.", "Coordinates of k are in the reciprocal axes of the conventional cell.", "The remaining notes are on the crystal's structure and ground state.", "The gap in r²SCAN+rVV10 is typically 20 to 30% too narrow, by our tests."], "structure": {"cell": {"a": 14.928, "b": 12.868, "c": 9.944, "beta": 100.68}, "sites": [["K", "4a", 0, 0.0687, 0], ["K", "4a", 0.1174, 0.4192, 0.7527], ["K", "4a", 0.2453, 0.0758, 0.6643], ["Nb", "4a", 0.1996, 0.2265, 0.2715], ["Nb", "4a", 0.3851, 0.2927, 0.0865], ["As", "4a", 0.4619, 0.1501, 0.8164], ["Se", "4a", 0.0391, 0.1704, 0.6717], ["Se", "4a", 0.0881, 0.3115, 0.0707], ["Se", "4a", 0.1184, 0.3494, 0.4265], ["Se", "4a", 0.127, 0.0751, 0.3305], ["Se", "4a", 0.2031, 0.2017, 0.0107], ["Se", "4a", 0.2995, 0.4658, 0.0251], ["Se", "4a", 0.3088, 0.4064, 0.2503], ["Se", "4a", 0.3334, 0.2465, 0.4824], ["Se", "4a", 0.3695, 0.1548, 0.293], ["Se", "4a", 0.393, 0.3168, 0.8251], ["Se", "4a", 0.3957, 0.0916, 0.0096]], "relaxed_in": "r²SCAN+rVV10", "starting_structure": "a measured one from the Crystallography Open Database"}, "values": {"r²SCAN_gap_without_the_coupling_eV": 1.44, "r²SCAN_gap_with_the_coupling_eV": 1.41, "valence_top_at": "near k = (0, 0.62, 0.02)", "conduction_bottom_at": "near k = (0.87, 0.02, −0.55)", "valence_spin_splitting_meV": 30, "conduction_spin_splitting_meV": 1}, "ground_state": {"method": "r²SCAN+rVV10", "program": "dft", "energy_above_hull_meV_per_atom": 0, "magnetic_order": "none"}, "notes_on_the_results": {"notes": ["Without the coupling, neither edge is a threefold level that lies clear of the other bands, so no split-off energy is given.", "Spins at the valence edge: the band's two branches lie 30 meV apart. The edge lies 0.184 Å⁻¹ from the zone-boundary point k = (1, 0, 0), where time reversal makes them meet, and 32 meV higher than the band there. That is more than the splitting, so the edge has been moved by something else, and no linear coefficient describes it. Close to that point the band's branches part by 2αk, with α of 0.14 eV Å along [0 1 0], under 0.05 roughly along [1 0 3], and next to nothing at right angles to both, which doesn't count as the edge's.", "Spins at the conduction edge: the band's two branches lie 1.2 meV apart. The edge lies 0.069 Å⁻¹ from the zone-boundary point k = (1, 0, −0.5), where time reversal makes them meet, and 11 meV lower than the band there. That is more than the splitting, so the edge has been moved by something else, and no linear coefficient describes it."]}, "run_times": {"this_property": ["r²SCAN single point (34 atoms, 12 k-points): 25 s on 4 vCPUs (AMD EPYC).", "r²SCAN single point (34 atoms, 45 k-points): 68 s on 16 vCPUs (Intel Xeon).", "r²SCAN single point with band energies, 3 runs (34 atoms, 12 k-points): from 64 s (bands at 56 k-points) to 2.0 min (bands at 45 k-points) on 16 vCPUs, summing to 4.2 min.", "r²SCAN+SOC single point with band energies (34 atoms, 12 k-points, with a search for the band edges over many further k-points): 6.2 min on 16 vCPUs (Intel Xeon).", "Together these used 3.1 vCPU-hours."]}}